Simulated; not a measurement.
{"material": "amorphous SiO₂/largely crystalline HfO₂ with an oxide layer of 75% P and 25% Sr", "family": "dipole layers between amorphous silica and largely crystalline hafnia", "design": {"dopant": "Sr", "codopant": "P", "share": 75}, "added_cations_1e14_per_cm2": {"P": 5.44, "Sr": 1.81}, "method": "Learned potentials made this structure. NEP89 quenched the two films, and PET-MAD relaxed them, and then, with every mass set to 25 u, melted the middle of the stack at 5000 K, held it at 3200 K for 4.5 ps, cooled it to 1400 K in 9 ps and then to 100 K, and relaxed it. r²SCAN at 500 eV (PAW, Γ point, dipole correction) then relaxed it for up to 12 steps, towards 0.12 eV/Å. Atoms tagged 0 stayed where the potentials put them, and those tagged 2 moved as one body. The undoped stacks' and crystalline oxides' values were calculated beforehand in the DFT code, with the same PAW files. A threshold shift is the vacuum step of a blank, which is the same stack with a layer of HfO₂, less this stack's. In trials with P alone, no chain of bonds joined the silica to the hafnia in 3 of 16 cells. The shift of such a cell is that of two separate faces with the oxide between them, and not of a bonded gate stack.", "check_against_measurements": "This method missed its check: for six elements, differences between mean shifts were 0.32 V off, where 0.25 was allowed and predicting no change gives 0.44. That supports a large change's direction, and not its size. The other quantities are unchecked. No measured shift was compared for P. Measured with Sr alone, in other stacks: the most negative of five caps of unknown dose (Kirsch et al., Applied Physics Letters, 2008), whose shifts were 0.25 to 0.6 V in size (Sivasubramani et al., VLSI Symposium 2007).", "limits": "There is no silicon channel, gate metal or fixed charge, and the layer was put at the interface by hand. The potentials have no explicit long-range electrostatics. PET-MAD's energies favour large dipoles more than r²SCAN's do, so it probably exaggerates differences between layers. The slab's free faces can set its gap. The melt's height is fixed by an assumed volume for each oxide, which the added thickness mostly repeats.", "note": "This is one small glass. Its step scatters from glass to glass by 0.6 to 1.2 V, depending on the layer, so only the mean of many is a prediction. A state's shares are as the DFT code divides it among the atoms, and another division would give other shares.", "zero_of_the_shifts": "The blank only adds HfO₂ to HfO₂, which should shift nothing, yet its vacuum step lies 0.26 ± 0.05 V from that of the stack with no layer, for an unknown cause. So the zero of these shifts is unsure by about that much, and those from the blank were mostly more negative than the measured ones.", "threshold_shift_of_all_cells_V": {"mean": -0.526, "standard_error": 0.096, "cells": 126, "mean_from_the_stack_with_no_layer": -0.262}, "r2SCAN": {"vacuum_step_hafnia_less_silica_eV": -1.469, "slab_gap_eV": 3.605, "highest_filled_state_shares": {"Si": 0.0, "O": 0.95, "Hf": 0.05, "P": 0.0, "Sr": 0.0}, "lowest_empty_state_shares": {"Si": 0.0, "O": 0.44, "Hf": 0.56, "P": 0.0, "Sr": 0.0}, "threshold_shift_V": 0.309, "largest_force_left_eV_per_angstrom": 0.691, "dopants": {"P": {"effective_coordination_number": 3.93, "oxygen_bond_angstrom": 1.538, "share_of_its_oxygens_on_Si": 0.09, "share_of_its_oxygens_on_Hf": 0.74}, "Sr": {"effective_coordination_number": 4.11, "oxygen_bond_angstrom": 2.483, "share_of_its_oxygens_on_Si": 0.33, "share_of_its_oxygens_on_Hf": 0.33}}, "Si_O_Si_bridges": 47, "oxygens_on_one_Si": 3, "O_O_bonds": 0}, "structure_from_the_learned_potentials": {"cell_angstrom": [10.5, 10.5, 30.0], "elements": "Si Si O O Si O Si O Si Si O O O O O O Si O O Si O O Si O O O O O Si O O O O Si O O Si Si O O Si O Si Si O O Si Si O O O O O O Si O O O O O O O Si O O Si O Si Si O O Si O O O O O O Hf O Hf O O O Hf O O O O O O O Hf O O Hf O O O Hf O Hf Hf Hf Hf O Hf O Hf Hf O Hf O O O O O Hf O O Hf Hf O O Hf Hf O O O O O O O O O Hf Hf O O O Hf O Hf Hf O O O O P P Sr O O O Sr P P O O P O O O O P O O O O", "tags": "0101000011100001110111100100111111100110000111000101011000111001111011102221111221112111112212221111212212212112212121122121211112111222112111121111111111111111111111111", "positions_angstrom": [[4.026, 0.804, 6.026], [7.963, 3.935, 11.707], [7.85, 9.579, 5.18], [7.442, 6.928, 9.77], [6.425, 9.243, 5.937], [7.815, 1.216, 8.394], [9.622, 6.257, 5.855], [5.628, 2.714, 8.673], [4.496, 8.079, 10.712], [2.538, 2.555, 10.619], [0.766, 6.04, 11.614], [0.784, 2.546, 5.335], [5.471, 4.987, 5.386], [0.204, 5.222, 5.155], [9.85, 6.064, 7.474], [4.999, 7.675, 9.193], [6.878, 2.06, 9.462], [1.742, 10.093, 9.619], [6.724, 6.075, 7.447], [6.146, 6.514, 8.888], [10.332, 4.482, 9.632], [3.624, 3.756, 10.132], [0.364, 4.472, 11.168], [9.876, 7.841, 5.508], [8.093, 5.905, 5.346], [4.58, 9.644, 11.126], [2.8, 4.302, 5.274], [1.184, 4.244, 7.348], [7.201, 6.951, 11.372], [6.252, 1.027, 10.544], [1.548, 6.298, 9.043], [2.328, 2.045, 9.032], [7.111, 3.111, 12.79], [4.661, 3.985, 8.979], [5.58, 5.18, 9.568], [3.598, 0.368, 7.559], [8.024, 10.09, 8.303], [1.427, 7.056, 10.47], [5.662, 7.403, 11.695], [4.524, 2.376, 5.87], [1.084, 0.961, 5.638], [5.212, 10.276, 5.553], [9.383, 9.387, 5.75], [9.32, 8.865, 10.82], [9.575, 4.032, 12.076], [3.698, 1.604, 11.371], [1.238, 4.073, 5.736], [2.177, 0.593, 8.348], [4.113, 4.438, 7.527], [5.569, 0.935, 13.032], [6.049, 7.687, 5.539], [2.92, 7.581, 10.892], [2.629, 0.649, 5.157], [8.289, 9.419, 9.722], [6.337, 2.14, 13.813], [6.734, 9.429, 7.54], [9.28, 9.691, 7.355], [1.032, 0.646, 7.226], [7.74, 3.202, 10.272], [1.746, 3.788, 11.484], [0.123, 8.038, 10.312], [10.432, 10.447, 5.057], [4.257, 4.004, 5.969], [7.628, 1.309, 14.513], [7.484, 5.469, 11.904], [1.088, 0.057, 11.091], [10.02, 10.182, 11.43], [0.467, 5.274, 8.368], [4.981, 0.68, 11.5], [8.351, 8.043, 11.894], [1.2, 1.61, 11.18], [6.55, 6.152, 5.853], [5.556, 9.696, 24.132], [8.022, 8.276, 22.789], [3.007, 9.819, 24.245], [1.545, 9.937, 20.493], [10.121, 2.135, 18.11], [0.27, 1.024, 22.205], [5.477, 4.664, 20.043], [0.03, 9.847, 24.288], [9.858, 1.273, 23.935], [0.278, 4.56, 22.127], [0.245, 8.163, 22.167], [4.169, 6.43, 20.021], [9.625, 4.61, 23.802], [9.439, 9.904, 19.791], [7.086, 10.39, 20.654], [8.92, 4.748, 19.068], [4.245, 1.15, 18.578], [1.5, 2.781, 20.456], [3.118, 6.477, 24.172], [8.046, 4.425, 22.618], [5.186, 1.541, 20.261], [0.622, 2.936, 24.081], [8.491, 6.302, 24.263], [6.778, 9.881, 22.562], [4.483, 9.85, 20.387], [5.666, 5.96, 18.108], [5.485, 4.957, 22.13], [0.258, 4.369, 20.007], [5.586, 1.22, 22.326], [5.426, 8.041, 20.045], [4.261, 8.159, 23.683], [1.951, 2.932, 22.556], [0.363, 1.195, 19.889], [2.774, 8.186, 22.269], [1.663, 9.882, 22.638], [4.203, 3.23, 20.418], [4.313, 0.973, 23.936], [3.217, 10.001, 18.665], [6.04, 5.889, 15.251], [9.683, 7.952, 23.84], [0.431, 6.362, 24.144], [5.599, 8.126, 22.071], [2.852, 4.724, 22.328], [5.576, 2.957, 14.963], [5.839, 1.663, 24.943], [8.128, 2.787, 18.834], [3.584, 7.47, 16.067], [8.709, 2.882, 24.644], [6.987, 6.251, 22.745], [0.69, 1.289, 16.519], [8.097, 0.792, 23.214], [1.351, 0.362, 18.17], [4.381, 4.86, 23.837], [3.625, 6.716, 17.973], [9.849, 2.541, 15.273], [6.96, 6.396, 20.433], [1.051, 6.267, 20.536], [3.538, 2.937, 24.006], [4.588, 8.451, 18.268], [9.645, 7.365, 18.757], [1.245, 0.246, 14.742], [5.61, 6.689, 24.119], [2.791, 1.068, 22.414], [1.745, 6.386, 22.574], [5.739, 4.256, 16.518], [7.684, 0.668, 18.491], [6.07, 4.215, 24.623], [6.793, 2.798, 20.438], [0.576, 8.097, 19.866], [2.092, 7.977, 18.606], [7.923, 6.5, 18.508], [6.899, 2.73, 23.704], [2.013, 2.804, 16.607], [9.183, 0.392, 16.144], [6.218, 3.591, 18.308], [7.506, 7.565, 16.634], [3.917, 8.91, 15.605], [1.597, 9.527, 13.894], [0.165, 6.025, 14.098], [1.848, 9.855, 12.385], [3.293, 9.934, 16.547], [0.6, 8.409, 14.042], [7.684, 9.236, 14.734], [2.102, 4.302, 16.902], [7.941, 10.008, 19.42], [9.466, 2.627, 20.398], [5.344, 9.135, 15.225], [7.444, 6.348, 15.676], [7.314, 8.641, 19.04], [3.668, 4.676, 16.969], [1.459, 5.153, 15.849], [7.865, 5.19, 16.647], [8.606, 1.76, 15.685], [3.066, 9.05, 14.237], [1.61, 4.704, 18.319], [8.349, 6.66, 14.506], [7.744, 2.536, 16.668]]}, "structure_after_r2SCAN": {"cell_angstrom": [10.5, 10.5, 30.0], "elements": "Si Si O O Si O Si O Si Si O O O O O O Si O O Si O O Si O O O O O Si O O O O Si O O Si Si O O Si O Si Si O O Si Si O O O O O O Si O O O O O O O Si O O Si O Si Si O O Si O O O O O O Hf O Hf O O O Hf O O O O O O O Hf O O Hf O O O Hf O Hf Hf Hf Hf O Hf O Hf Hf O Hf O O O O O Hf O O Hf Hf O O Hf Hf O O O O O O O O O Hf Hf O O O Hf O Hf Hf O O O O P P Sr O O O Sr P P O O P O O O O P O O O O", "tags": "0101000011100001110111100100111111100110000111000101011000111001111011102221111221112111112212221111212212212112212121122121211112111222112111121111111111111111111111111", "positions_angstrom": [[4.026, 0.804, 6.026], [8.01, 3.828, 11.698], [7.85, 9.579, 5.18], [7.501, 6.812, 9.767], [6.425, 9.243, 5.937], [7.815, 1.216, 8.394], [9.622, 6.257, 5.855], [5.628, 2.714, 8.673], [4.553, 8.012, 10.659], [2.63, 2.439, 10.715], [0.918, 5.917, 11.57], [0.784, 2.546, 5.335], [5.471, 4.987, 5.386], [0.204, 5.222, 5.155], [9.85, 6.064, 7.474], [5.079, 7.667, 9.144], [6.882, 2.05, 9.439], [1.747, 10.009, 9.555], [6.724, 6.075, 7.447], [6.174, 6.467, 8.888], [10.385, 4.444, 9.62], [3.587, 3.717, 10.134], [0.402, 4.384, 11.154], [9.876, 7.841, 5.508], [8.093, 5.905, 5.346], [4.577, 9.585, 11.017], [2.8, 4.302, 5.274], [1.184, 4.244, 7.348], [7.24, 6.828, 11.359], [6.341, 0.913, 10.449], [1.581, 6.284, 8.982], [2.269, 1.986, 9.137], [7.278, 2.84, 12.735], [4.639, 3.971, 8.986], [5.548, 5.168, 9.581], [3.598, 0.368, 7.559], [8.024, 10.09, 8.303], [1.49, 6.978, 10.437], [5.707, 7.327, 11.648], [4.524, 2.376, 5.87], [1.084, 0.961, 5.638], [5.212, 10.276, 5.553], [9.383, 9.387, 5.75], [9.357, 8.783, 10.793], [9.612, 3.875, 11.979], [3.95, 1.643, 11.383], [1.238, 4.073, 5.736], [2.177, 0.593, 8.348], [4.113, 4.438, 7.527], [5.794, 0.603, 12.925], [6.049, 7.687, 5.539], [3.013, 7.435, 10.826], [2.629, 0.649, 5.157], [8.325, 9.367, 9.71], [6.676, 1.708, 13.698], [6.734, 9.429, 7.54], [9.28, 9.691, 7.355], [1.032, 0.646, 7.226], [7.719, 3.206, 10.223], [1.723, 3.606, 11.572], [0.147, 7.921, 10.309], [10.432, 10.447, 5.057], [4.257, 4.004, 5.969], [8.056, 0.868, 14.238], [7.481, 5.352, 11.934], [1.197, -0.139, 11.086], [10.105, 10.077, 11.417], [0.467, 5.274, 8.368], [5.109, 0.562, 11.435], [8.398, 7.932, 11.89], [1.524, 1.334, 11.412], [6.55, 6.152, 5.853], [6.131, 8.665, 23.848], [8.597, 7.246, 22.505], [3.581, 8.788, 23.961], [2.07, 8.936, 20.17], [10.684, 1.386, 17.951], [0.842, -0.026, 21.94], [5.789, 3.884, 19.79], [0.604, 8.816, 24.004], [10.433, 0.242, 23.651], [0.877, 3.56, 21.875], [0.828, 7.12, 21.902], [4.752, 5.595, 19.491], [10.2, 3.579, 23.518], [9.949, 8.879, 19.62], [7.478, 9.13, 20.278], [9.561, 3.821, 19.03], [4.704, 0.278, 18.267], [2.049, 1.679, 20.242], [3.692, 5.446, 23.889], [8.621, 3.394, 22.334], [5.52, 0.536, 20.031], [1.196, 1.905, 23.798], [9.066, 5.271, 23.979], [7.352, 8.85, 22.278], [4.86, 8.904, 20.054], [6.323, 5.425, 17.36], [6.048, 3.956, 21.831], [0.853, 3.342, 19.788], [6.16, 0.19, 22.042], [5.996, 7.245, 19.659], [4.836, 7.128, 23.399], [2.526, 1.901, 22.272], [0.854, 0.169, 19.655], [3.349, 7.155, 21.985], [2.237, 8.852, 22.355], [4.708, 2.312, 20.181], [4.888, -0.058, 23.652], [3.69, 9.117, 18.282], [7.242, 4.896, 14.826], [10.258, 6.921, 23.556], [1.006, 5.331, 23.86], [6.093, 7.165, 21.744], [3.426, 3.693, 22.044], [5.952, 2.37, 14.953], [6.413, 0.632, 24.66], [8.679, 1.882, 18.707], [4.177, 6.822, 15.411], [9.283, 1.851, 24.36], [7.562, 5.22, 22.461], [1.174, 0.672, 16.318], [8.672, -0.239, 22.93], [1.815, -0.492, 17.828], [4.955, 3.829, 23.553], [4.291, 5.977, 17.31], [10.274, 2.015, 15.139], [7.426, 5.475, 20.126], [1.699, 5.261, 20.256], [4.112, 1.906, 23.722], [5.166, 7.692, 17.859], [10.257, 6.376, 18.522], [1.772, -0.258, 14.574], [6.184, 5.658, 23.835], [3.366, 0.037, 22.13], [2.319, 5.356, 22.29], [6.643, 3.597, 16.36], [8.355, -0.325, 18.214], [6.644, 3.184, 24.34], [7.255, 1.415, 19.98], [1.237, 7.053, 19.54], [2.686, 7.055, 18.172], [8.526, 5.51, 18.278], [7.473, 1.699, 23.42], [2.631, 2.11, 16.239], [9.644, -0.196, 15.803], [7.134, 3.311, 18.34], [8.491, 6.722, 16.17], [4.492, 8.32, 15.114], [2.065, 9.026, 13.716], [1.559, 5.46, 14.061], [1.914, 9.382, 12.217], [3.843, 9.183, 16.179], [1.239, 7.836, 14.107], [8.291, 8.569, 14.59], [2.964, 3.404, 16.96], [8.5, 8.975, 19.097], [9.977, 1.581, 20.251], [5.923, 8.551, 14.783], [8.597, 5.421, 15.358], [7.915, 7.633, 18.571], [4.507, 3.623, 17.243], [2.688, 4.658, 16.123], [8.807, 4.353, 16.52], [9.043, 1.18, 15.431], [3.626, 8.672, 13.776], [2.226, 3.572, 18.261], [9.686, 5.51, 14.332], [8.144, 1.807, 16.526]]}, "run_times": ["melt and quench of 2 cells with the learned potential PET-MAD, 64 runs (169 atoms): 3,320 to 8,867 s each on 4 vCPUs (AMD EPYC).", "r²SCAN relaxation, 127 runs (169 atoms): 142 to 1,340 s each on 16 vCPUs (AMD EPYC, Intel Xeon).", "HSE06 single point, 4 runs (169 atoms): 420 to 1,516 s each on 16 vCPUs (AMD EPYC, Intel Xeon)."]}